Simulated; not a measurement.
{"formula": "RbI", "space_group": "Fm-3m", "property": "the electronic and static permittivities, Born charges and optical vibrations at Γ", "method": {"name": "the dielectric response, starting from the crystal as relaxed in HSE06", "program": "our DFT code", "run_in": "HSE06", "as_run": ["Our DFT code calculated the response to a field and the vibrations at Γ by perturbation theory in HSE06, for the relaxed crystal."], "by_quantity": ["birefringence: HSE06, of the electrons alone, at long wavelengths; in size", "refractive index: HSE06, of the electrons alone, at long wavelengths"], "in_general": "Perturbation theory gives the electronic permittivity and, except in most magnets, the Born charges. Where it can't take the ground state's functional, another stands in. Harmonic vibrations give the ions' part. Against measurements, r²SCAN's electronic permittivity was typically 5% off (HSE06's 2%), at worst 31% high or 66% low, and the top frequency 3%. Across 120 crystals, r²SCAN's static permittivity was typically 4% off below 20, and 21% above. Our DFT code gives the electrons' response and force constants. A repeat uses VASP. Our own scripts take slopes where runs give only forces or Berry phases, impose symmetry and sum rules, find the modes, and apply Gonze and Lee's formulas."}, "notes": ["Our DFT code calculated the response to a field and the vibrations at Γ by perturbation theory in HSE06, for the relaxed crystal."], "values": {"electronic_permittivity": 2.59, "static_permittivity": 5.4, "refractive_index": 1.61, "birefringence": 0, "lowest_optical_vibration_at_Γ_in_cm⁻¹": 67, "highest_vibration_at_Γ_without_the_longitudinal_shift_in_cm⁻¹": 67, "highest_vibration_at_Γ_with_the_longitudinal_shift_in_cm⁻¹": 97}, "structure": {"cell": {"a": 7.449}, "sites": [["Rb", "4a", 0, 0, 0], ["I", "4b", 0.5, 0.5, 0.5]], "relaxed_in": "HSE06", "starting_structure": "a measured one from the Crystallography Open Database"}, "notes_on_the_results": {"notes": ["Electronic permittivity ε∞, with the ions held: 2.59. Well below the gap and above the vibrations, the mean gives a refractive index of 1.610.", "Born charges in e, as means over directions: Rb +1.16, I −1.16.", "Static permittivity, with the ions free and the cell held: 5.38. The ions' part comes from the vibration at 67 cm⁻¹, whose kinetic energy is 60% Rb and 40% I.", "Optical vibrations at Γ, without the longitudinal shift, in cm⁻¹: 67* (×3). Those marked * are infrared-active. With the field that a long polar wave brings, the highest frequency in any direction is 97 cm⁻¹."]}, "run_times": {"this_calculation": ["Our DFT code, HSE06 DFPT Γ-point phonons with their ground state (2 atoms, 5×5×5 k-mesh): 2.8 min on 16 vCPUs (Intel Xeon).", "Our DFT code, HSE06 single point (2 atoms, 3×3×3 k-mesh): 4 s on 16 vCPUs (Intel Xeon).", "Our DFT code, HSE06 DFPT permittivity and Born charges with their ground state (2 atoms, 3×3×3 k-mesh, 4×4×4 k-mesh for the field's response in a reduced basis, 3×3×3 k-mesh for the exact exchange in that response): 38 s on 16 vCPUs (Intel Xeon).", "Together these used 56 vCPU-minutes."]}}